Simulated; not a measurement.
{"series": "Wet etching of Si(OH)₃–NHSiH₃, with no further water molecules", "what_changes": "the etchant", "about": "These values are gathered from the members' own records, and the series may have further members that aren't given here. A pair of members is compared in the methods that have both. The methods disagree on it if two put it in opposite orders, each by more than any stated margin, and it's otherwise too close to tell if one is within that margin. Signs are counted likewise. A percentage is null where the mean size is within the margin. Agreement between methods doesn't show that they're right.", "quantities": [{"quantity": "the free-energy barrier at 25 °C, in kJ/mol, as the largest rise from the separate reactants, their complex or an intermediate", "methods_and_checks": ["Each cluster is a free molecule, whose name gives the bond that breaks after a dash, or as atoms 1 and 2 of its SMILES, and one step's rate isn't a film's etch rate. The functionals' values are def2-TZVPD single points by PySCF 2.15.1, in SMD water unless another continuum is named, on B3LYP-D4's structures, which a learned potential proposed, and with B3LYP-D4's vibrations. Any CCSD(T) is Psi4 1.11's DLPNO, with MP2's correction to the basis limit and ωB97M-V's solvation. The separate reactants are the cluster alone, and the etchant with its waters, each at 1 mol/L but for water, which is pure. Every method's barrier is along the path whose top is the lowest found by ωB97M-V, though it may start from a minimum beside that path, and every method's highest free energy is on that same path, which needn't be the lowest by the other methods. These calculations missed their check against measurements. ωB97M-V's barriers are 13 kJ/mol (17%) off on average for molecules in water, and order 49 of 53 clearly different pairs rightly, but its differences are about as far off as the measured ones are large. Against films' etch rates it's 27 kJ/mol (30%) off for Si, Ge and their compounds, and 44 (54%) too low for metals' oxides. It orders only 24 of 35 clear pairs of films rightly, and wrongly makes nitride faster than silica in dilute HF, and Ge slower than Si in H₂O₂.", {"for": ["OH⁻", "H₃O⁺ (hydrolysis)", "F⁻", "HF₂⁻"], "about": "The continuum alone hydrates a small ion too weakly, so with few waters the separate reactants lie too high, by tens of kJ/mol where there are none, and the levels above them are too low. The barrier can still be much higher, with so little water to carry a proton or hydrate the group that leaves."}, {"for": ["OH⁻", "H₃O⁺ (hydrolysis)"], "about": "Water's own path also runs in such a bath, so a barrier above water's doesn't mean that this etchant slows the step."}], "members": [{"member": "water", "note": "Direct.", "ωB97M-V": 123.5, "PBE0-D3(BJ)": 128.6, "r²SCAN-D4": 121.1, "LC-ωPBE-D3(BJ)": 131.6, "CCSD(T)": 131.4, "ωB97M-V in C-PCM": 139.7}, {"member": "OH⁻", "note": "Associative.", "ωB97M-V": 70.1, "PBE0-D3(BJ)": 71.5, "r²SCAN-D4": 69.0, "LC-ωPBE-D3(BJ)": 78.4, "CCSD(T)": 71.1, "ωB97M-V in C-PCM": 59.2}, {"member": "H₃O⁺ (hydrolysis)", "note": "Associative.", "ωB97M-V": 52.8, "PBE0-D3(BJ)": 60.3, "r²SCAN-D4": 53.9, "LC-ωPBE-D3(BJ)": 59.1, "CCSD(T)": 57.0, "ωB97M-V in C-PCM": 57.8}, {"member": "HF", "note": "Associative.", "ωB97M-V": 50.2, "PBE0-D3(BJ)": 50.6, "r²SCAN-D4": 44.7, "LC-ωPBE-D3(BJ)": 49.3, "CCSD(T)": 60.3, "ωB97M-V in C-PCM": 53.7}, {"member": "F⁻", "note": "Associative.", "ωB97M-V": 79.8, "PBE0-D3(BJ)": 70.7, "r²SCAN-D4": 71.0, "LC-ωPBE-D3(BJ)": 86.0, "CCSD(T)": 76.0, "ωB97M-V in C-PCM": 72.5}, {"member": "HF₂⁻", "note": "Associative.", "ωB97M-V": 41.3, "PBE0-D3(BJ)": 47.2, "r²SCAN-D4": 41.3, "LC-ωPBE-D3(BJ)": 42.2, "CCSD(T)": 42.2, "ωB97M-V in C-PCM": 48.6}, {"member": "H₃PO₄", "note": "Associative.", "ωB97M-V": 31.1, "PBE0-D3(BJ)": 26.3, "r²SCAN-D4": 24.5, "LC-ωPBE-D3(BJ)": 28.6, "CCSD(T)": 34.8, "ωB97M-V in C-PCM": 34.6}], "agreement": {"margin": 4.0, "all methods": {"on_each_member's_sign": {"agree": 7, "disagree": 0}, "on_each_pair's_order": {"agree": 17, "disagree": 0, "too_close_to_tell": 4}}, "PBE0-D3(BJ) against ωB97M-V": {"on_each_member's_sign": {"agree": 7, "disagree": 0}, "on_each_pair's_order": {"agree": 18, "disagree": 0, "too_close_to_tell": 3}, "mean_difference": 0.914, "mean_absolute_difference_as_percent_of_the_mean_size": 7.6, "mean_absolute_difference_in_changes_between_members_as_percent_of_their_mean_size": 20.3}, "r²SCAN-D4 against ωB97M-V": {"on_each_member's_sign": {"agree": 7, "disagree": 0}, "on_each_pair's_order": {"agree": 18, "disagree": 0, "too_close_to_tell": 3}, "mean_difference": -3.33, "mean_absolute_difference_as_percent_of_the_mean_size": 5.7, "mean_absolute_difference_in_changes_between_members_as_percent_of_their_mean_size": 12.6}, "LC-ωPBE-D3(BJ) against ωB97M-V": {"on_each_member's_sign": {"agree": 7, "disagree": 0}, "on_each_pair's_order": {"agree": 20, "disagree": 0, "too_close_to_tell": 1}, "mean_difference": 3.77, "mean_absolute_difference_as_percent_of_the_mean_size": 7.4, "mean_absolute_difference_in_changes_between_members_as_percent_of_their_mean_size": 14.9}, "CCSD(T) against ωB97M-V": {"on_each_member's_sign": {"agree": 7, "disagree": 0}, "on_each_pair's_order": {"agree": 20, "disagree": 0, "too_close_to_tell": 1}, "mean_difference": 3.43, "mean_absolute_difference_as_percent_of_the_mean_size": 7.0, "mean_absolute_difference_in_changes_between_members_as_percent_of_their_mean_size": 15.7}, "ωB97M-V in C-PCM against ωB97M-V": {"on_each_member's_sign": {"agree": 7, "disagree": 0}, "on_each_pair's_order": {"agree": 19, "disagree": 0, "too_close_to_tell": 2}, "mean_difference": 2.47, "mean_absolute_difference_as_percent_of_the_mean_size": 12.0, "mean_absolute_difference_in_changes_between_members_as_percent_of_their_mean_size": 29.9}}}, {"quantity": "the path's highest free energy above the separate reactants at 25 °C, in kJ/mol", "methods_and_checks": ["Each cluster is a free molecule, whose name gives the bond that breaks after a dash, or as atoms 1 and 2 of its SMILES, and one step's rate isn't a film's etch rate. The functionals' values are def2-TZVPD single points by PySCF 2.15.1, in SMD water unless another continuum is named, on B3LYP-D4's structures, which a learned potential proposed, and with B3LYP-D4's vibrations. Any CCSD(T) is Psi4 1.11's DLPNO, with MP2's correction to the basis limit and ωB97M-V's solvation. The separate reactants are the cluster alone, and the etchant with its waters, each at 1 mol/L but for water, which is pure. Every method's barrier is along the path whose top is the lowest found by ωB97M-V, though it may start from a minimum beside that path, and every method's highest free energy is on that same path, which needn't be the lowest by the other methods. These calculations missed their check against measurements. ωB97M-V's barriers are 13 kJ/mol (17%) off on average for molecules in water, and order 49 of 53 clearly different pairs rightly, but its differences are about as far off as the measured ones are large. Against films' etch rates it's 27 kJ/mol (30%) off for Si, Ge and their compounds, and 44 (54%) too low for metals' oxides. It orders only 24 of 35 clear pairs of films rightly, and wrongly makes nitride faster than silica in dilute HF, and Ge slower than Si in H₂O₂.", {"for": ["OH⁻", "H₃O⁺ (hydrolysis)", "F⁻", "HF₂⁻"], "about": "The continuum alone hydrates a small ion too weakly, so with few waters the separate reactants lie too high, by tens of kJ/mol where there are none, and the levels above them are too low. The barrier can still be much higher, with so little water to carry a proton or hydrate the group that leaves."}, {"for": ["OH⁻", "H₃O⁺ (hydrolysis)"], "about": "Water's own path also runs in such a bath, so a barrier above water's doesn't mean that this etchant slows the step."}], "members": [{"member": "water", "ωB97M-V": 123.5, "PBE0-D3(BJ)": 128.6, "r²SCAN-D4": 121.1, "LC-ωPBE-D3(BJ)": 131.6, "CCSD(T)": 131.4, "ωB97M-V in C-PCM": 139.7}, {"member": "OH⁻", "ωB97M-V": 19.3, "PBE0-D3(BJ)": 16.8, "r²SCAN-D4": 10.1, "LC-ωPBE-D3(BJ)": 29.7, "CCSD(T)": 18.8, "ωB97M-V in C-PCM": -10.9}, {"member": "H₃O⁺ (hydrolysis)", "ωB97M-V": 22.7, "PBE0-D3(BJ)": 22.3, "r²SCAN-D4": 20.0, "LC-ωPBE-D3(BJ)": 24.2, "CCSD(T)": 27.4, "ωB97M-V in C-PCM": 4.5}, {"member": "HF", "ωB97M-V": 50.2, "PBE0-D3(BJ)": 50.6, "r²SCAN-D4": 44.7, "LC-ωPBE-D3(BJ)": 49.3, "CCSD(T)": 60.3, "ωB97M-V in C-PCM": 53.7}, {"member": "F⁻", "ωB97M-V": 30.9, "PBE0-D3(BJ)": 27.6, "r²SCAN-D4": 15.8, "LC-ωPBE-D3(BJ)": 47.0, "CCSD(T)": 23.9, "ωB97M-V in C-PCM": 29.8}, {"member": "HF₂⁻", "ωB97M-V": 36.2, "PBE0-D3(BJ)": 41.0, "r²SCAN-D4": 28.9, "LC-ωPBE-D3(BJ)": 42.2, "CCSD(T)": 37.9, "ωB97M-V in C-PCM": 44.2}, {"member": "H₃PO₄", "ωB97M-V": 31.1, "PBE0-D3(BJ)": 26.3, "r²SCAN-D4": 24.5, "LC-ωPBE-D3(BJ)": 28.6, "CCSD(T)": 34.8, "ωB97M-V in C-PCM": 34.6}], "agreement": {"margin": 4.0, "all methods": {"on_each_member's_sign": {"agree": 6, "disagree": 1}, "on_each_pair's_order": {"agree": 13, "disagree": 4, "too_close_to_tell": 4}}, "PBE0-D3(BJ) against ωB97M-V": {"on_each_member's_sign": {"agree": 7, "disagree": 0}, "on_each_pair's_order": {"agree": 18, "disagree": 0, "too_close_to_tell": 3}, "mean_difference": -0.1, "mean_absolute_difference_as_percent_of_the_mean_size": 6.8, "mean_absolute_difference_in_changes_between_members_as_percent_of_their_mean_size": 13.1}, "r²SCAN-D4 against ωB97M-V": {"on_each_member's_sign": {"agree": 7, "disagree": 0}, "on_each_pair's_order": {"agree": 18, "disagree": 1, "too_close_to_tell": 2}, "mean_difference": -6.97, "mean_absolute_difference_as_percent_of_the_mean_size": 15.5, "mean_absolute_difference_in_changes_between_members_as_percent_of_their_mean_size": 14.2}, "LC-ωPBE-D3(BJ) against ωB97M-V": {"on_each_member's_sign": {"agree": 7, "disagree": 0}, "on_each_pair's_order": {"agree": 16, "disagree": 1, "too_close_to_tell": 4}, "mean_difference": 5.53, "mean_absolute_difference_as_percent_of_the_mean_size": 14.5, "mean_absolute_difference_in_changes_between_members_as_percent_of_their_mean_size": 22.8}, "CCSD(T) against ωB97M-V": {"on_each_member's_sign": {"agree": 7, "disagree": 0}, "on_each_pair's_order": {"agree": 17, "disagree": 0, "too_close_to_tell": 4}, "mean_difference": 2.94, "mean_absolute_difference_as_percent_of_the_mean_size": 11.3, "mean_absolute_difference_in_changes_between_members_as_percent_of_their_mean_size": 19.1}, "ωB97M-V in C-PCM against ωB97M-V": {"on_each_member's_sign": {"agree": 6, "disagree": 1}, "on_each_pair's_order": {"agree": 19, "disagree": 0, "too_close_to_tell": 2}, "mean_difference": -2.61, "mean_absolute_difference_as_percent_of_the_mean_size": 25.7, "mean_absolute_difference_in_changes_between_members_as_percent_of_their_mean_size": 52.6}}}, {"quantity": "the free energy of the whole reaction with the neutral reagent, between separate molecules with no explicit water at 25 °C, in kJ/mol", "methods_and_checks": ["Each cluster is a free molecule, whose name gives the bond that breaks after a dash, or as atoms 1 and 2 of its SMILES, and one step's rate isn't a film's etch rate. The functionals' values are def2-TZVPD single points by PySCF 2.15.1, in SMD water unless another continuum is named, on B3LYP-D4's structures, which a learned potential proposed, and with B3LYP-D4's vibrations. Any CCSD(T) is Psi4 1.11's DLPNO, with MP2's correction to the basis limit and ωB97M-V's solvation. The separate reactants are the cluster alone, and the etchant with its waters, each at 1 mol/L but for water, which is pure.", "Against eight measured equilibria, ωB97M-V's net reactions are 28 kJ/mol (109%) too favourable for the four in which HF replaces a borate's OH, and 6 (47%) off on average for the rest.", {"for": ["HF"], "about": "Against the NBS tables (Wagman et al., J. Phys. Chem. Ref. Data 11, Suppl. 2, 1982), ωB97M-V in SMD hydrates a lone HF 14 kJ/mol (43%) too weakly, and a water 4 kJ/mol (16%) too strongly, which by itself makes the side with HF too high."}], "members": [{"member": "water", "ωB97M-V": -37.4, "PBE0-D3(BJ)": -35.2, "r²SCAN-D4": -40.4, "LC-ωPBE-D3(BJ)": -33.6, "CCSD(T)": -36.3, "ωB97M-V in C-PCM": -41.5}, {"member": "HF", "ωB97M-V": -71.6, "PBE0-D3(BJ)": -68.0, "r²SCAN-D4": -76.7, "LC-ωPBE-D3(BJ)": -66.6, "CCSD(T)": -71.5, "ωB97M-V in C-PCM": -73.3}, {"member": "H₃PO₄", "ωB97M-V": -30.0, "PBE0-D3(BJ)": -28.2, "r²SCAN-D4": -32.0, "LC-ωPBE-D3(BJ)": -28.0, "CCSD(T)": -30.6, "ωB97M-V in C-PCM": -35.9}], "agreement": {"margin": 4.0, "all methods": {"on_each_member's_sign": {"agree": 3, "disagree": 0}, "on_each_pair's_order": {"agree": 3, "disagree": 0}}, "PBE0-D3(BJ) against ωB97M-V": {"on_each_member's_sign": {"agree": 3, "disagree": 0}, "on_each_pair's_order": {"agree": 3, "disagree": 0}, "mean_difference": 2.53, "mean_absolute_difference_as_percent_of_the_mean_size": 5.5, "mean_absolute_difference_in_changes_between_members_as_percent_of_their_mean_size": 4.3}, "r²SCAN-D4 against ωB97M-V": {"on_each_member's_sign": {"agree": 3, "disagree": 0}, "on_each_pair's_order": {"agree": 3, "disagree": 0}, "mean_difference": -3.37, "mean_absolute_difference_as_percent_of_the_mean_size": 7.3, "mean_absolute_difference_in_changes_between_members_as_percent_of_their_mean_size": 7.5}, "LC-ωPBE-D3(BJ) against ωB97M-V": {"on_each_member's_sign": {"agree": 3, "disagree": 0}, "on_each_pair's_order": {"agree": 3, "disagree": 0}, "mean_difference": 3.6, "mean_absolute_difference_as_percent_of_the_mean_size": 7.8, "mean_absolute_difference_in_changes_between_members_as_percent_of_their_mean_size": 7.2}, "CCSD(T) against ωB97M-V": {"on_each_member's_sign": {"agree": 3, "disagree": 0}, "on_each_pair's_order": {"agree": 3, "disagree": 0}, "mean_difference": 0.2, "mean_absolute_difference_as_percent_of_the_mean_size": 1.3, "mean_absolute_difference_in_changes_between_members_as_percent_of_their_mean_size": 4.1}, "ωB97M-V in C-PCM against ωB97M-V": {"on_each_member's_sign": {"agree": 3, "disagree": 0}, "on_each_pair's_order": {"agree": 3, "disagree": 0}, "mean_difference": -3.9, "mean_absolute_difference_as_percent_of_the_mean_size": 8.4, "mean_absolute_difference_in_changes_between_members_as_percent_of_their_mean_size": 10.1}}}]}